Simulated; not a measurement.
{"formula": "Ag2CuAlS4", "space_group": "I-4", "property": "relaxed structure and formation energy", "method": {"name": "r²SCAN", "program": "dft", "known_error": "On compounds other than oxides and halides in our tests, it missed measured formation enthalpies by 0.06 eV per atom and volumes by 1.6% on average. Its competing phases and elements may have used any of our builds. Put on one zero, their energies agreed within 0.13 meV per atom in nine of ten, but about one magnetic run in fifty ended in another state."}, "notes": ["A learned potential took the relaxation's first steps, and DFT finished it. No distortion of lower symmetry was looked for, except any that an order of spins or orbitals brings, so the crystal may be unstable against one.", "The hull is built from a list of measured and predicted phases of these elements, in the same method. Most of those were relaxed by a learned potential and then loosely by DFT, which in a few left the potential's cell as it was.", "In our tests the cohesive energies of 22 transition metals missed by 0.4 eV per atom on average, and a compound carries its elements' errors in proportion.", "The states at the Fermi level are averaged over about 0.1 eV.", "A label such as Ag1 counts that element's sites, in the structure's order.", "The formation energy is relative to fcc Ag, fcc Cu, fcc Al and orthorhombic S₈.", "Our list of phases has no other structure of this formula, so none was compared."], "caution": "Some of these results are doubtful; see the notes after them.", "values": {"formation_energy_eV_per_atom": -0.469, "energy_above_hull_meV_per_atom": 86, "cohesive_energy_eV_per_atom": 3.6, "band_gap_eV": 0.0, "states_at_fermi_level_per_eV_per_atom": 0.87, "unenhanced_sommerfeld_coefficient_mJ_per_K2_per_mol_of_atoms": 2.06, "density_g_per_cm3": 4.39, "volume_Å3_per_atom": 20.55, "magnetic_order": "ferromagnetic", "kind_of_order_is_decided_in_this_method": false, "net_moment_μB_per_formula_unit": 0.48, "dimensions_of_bonding": 3, "is_polar": false, "nearest_neighbours_Å": {"Al–S": 2.26, "Cu–S": 2.26, "Ag–S": 2.5}, "neighbours": {"Ag1": "4 S at 2.50 Å [AgS₄ tetrahedron, angles 106 to 116°]", "Ag2": "4 S at 2.50 Å [AgS₄ tetrahedron, angles 106 to 116°]", "Cu": "4 S at 2.26 Å [CuS₄ tetrahedron]", "Al": "4 S at 2.26 Å [AlS₄ tetrahedron]", "S": "1 Al at 2.26 Å, 1 Cu at 2.26 Å and 2 Ag at 2.50 Å"}, "shortest_distances_of_other_pairs_Å": {"Ag–Ag": 3.84, "Ag–Cu": 3.84, "Ag–Al": 3.84, "Cu–Al": 3.84}, "lowest_mixture_of_other_formulas": [{"formula": "AgAlS2", "space_group": "I-42d", "share_of_atoms": 0.5, "formation_energy_eV_per_atom": -0.913, "structure_is_from": "the Materials Project"}, {"formula": "CuS", "space_group": "R-3m", "share_of_atoms": 0.25, "formation_energy_eV_per_atom": -0.293, "structure_is_from": "our own calculations"}, {"formula": "AgS2", "space_group": "Pa-3", "share_of_atoms": 0.125, "formation_energy_eV_per_atom": -0.08, "structure_is_by_analogy": true}, {"formula": "Ag2S", "space_group": "Cmcm", "share_of_atoms": 0.125, "formation_energy_eV_per_atom": -0.125, "structure_is_from": "the Materials Project"}], "energy_above_that_mixture_meV_per_atom": 86}, "structure": {"cell": {"a": 5.572, "c": 10.589}, "sites": [["Ag", "2a", 0, 0, 0], ["Ag", "2c", 0, 0.5, 0.25], ["Cu", "2b", 0, 0, 0.5], ["Al", "2d", 0, 0.5, 0.75], ["S", "8g", 0.2136, 0.25, 0.6254]], "relaxed_in": "r²SCAN", "before_relaxation": {"source": "a calculated one from the Alexandria database", "space_group": "I-4", "cell": {"a": 5.605, "c": 10.74}, "sites": [["Ag", "2a", 0, 0, 0], ["Ag", "2c", 0, 0.5, 0.25], ["Cu", "2b", 0, 0, 0.5], ["Al", "2d", 0, 0.5, 0.75], ["S", "8g", 0.2136, 0.2504, 0.6255]]}}, "notes_on_the_results": {"notes": ["Through its 4 S, each Ag shares corners with 4 Ag (Ag–S–Ag 101°), 4 Cu and 4 Al. Through its 4 S, Cu shares corners with 8 Ag and 4 Al. Through its 4 S, Al shares corners with 8 Ag and 4 Cu.", "The CuS in the mixture lies 8 meV per atom below a measured form, which is in space group P6_3/mmc (COD 9009723).", "The magnetic order is undecided, since the lowest states are too close to rank with confidence. DFT often gives a metal weak moments that the real one lacks, so this one's may not be real."]}, "run_times": {"relaxation_and_ground_state": ["The learned potential PET-MAD, first guess at the structure, which DFT may not use (8 atoms): 11 s on 4 vCPUs (AMD EPYC).", "r²SCAN single point, 7 runs (8 atoms): from 8 s (200 k-points, light settings) to 21 s (600 k-points) on 4 vCPUs (AMD EPYC), summing to 1.8 min.", "r²SCAN single point, 4 runs (spin-polarised): from 18 s (8 atoms, 600 k-points) to 34 s (16 atoms, 128 k-points, light settings) on 16 vCPUs, summing to 1.9 min.", "r²SCAN relaxation (8 atoms, 245 k-points, spin-polarised, 5 steps): 14 s on 16 vCPUs (AMD EPYC).", "r²SCAN single point with band energies (8 atoms, 600 k-points, bands at 242 k-points, spin-polarised): 32 s on 16 vCPUs (AMD EPYC).", "Together these used 50 vCPU-minutes."]}}